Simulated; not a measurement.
{"formula": "MoSeS", "space_group": "P6_3mc", "property": "spin–orbit splittings at the band edges", "method": {"name": "r²SCAN with spin–orbit coupling", "program": "dft", "known_error": "In our tests on 11 semiconductors with no atom heavier than tellurium, r²SCAN's split-off energies were typically 5% under the measured ones (in Carrier and Wei, arXiv:cond-mat/0403409), while its gaps are usually too narrow, and its spin splittings have had only one test against measurement (Sakano et al., arXiv:1205.3005)."}, "notes": ["The bands, and so the gap, were made self-consistent with spin–orbit coupling, with no atom moved.", "Coordinates of k are in the reciprocal axes of the conventional cell."], "caution": "The crystal's structure or ground state is in some doubt; see the notes after the results.", "values": {"r²SCAN_gap_without_the_coupling_eV": 0.95, "r²SCAN_gap_with_the_coupling_eV": 0.94, "valence_top_at": "Γ", "conduction_bottom_at": "near k = (0.18, 0.18, 0)", "valence_spin_splitting_meV": 0, "valence_spin_splitting_coefficient_α_eV_Å": "under 0.05", "conduction_spin_splitting_meV": 8}, "measured": ["Measured on MoSeS (P3m1): optical gap 1.78 eV (film, 1 layer, 0 K, photoluminescence of the neutral exciton)."], "structure": {"cell": {"a": 3.238, "c": 12.733}, "sites": [["Mo", "2b", "1/3", "2/3", 0], ["Se", "2b", "1/3", "2/3", 0.367], ["S", "2b", "1/3", "2/3", 0.6195]], "relaxed_in": "r²SCAN+rVV10", "starting_structure": "a calculated one from the Open Quantum Materials Database"}, "ground_state": {"method": "r²SCAN+rVV10", "program": "dft", "energy_above_hull_meV_per_atom": 6, "magnetic_order": "none"}, "notes_on_the_results": {"notes": ["Without the coupling, neither edge is a threefold level that lies clear of the other bands, so no split-off energy is given.", "Spins at the valence edge: the band's two branches lie within 1 meV of each other. Near Γ they have no splitting that is linear in k, or one with a coefficient under 0.05 eV Å.", "Spins at the conduction edge: the band's two branches lie 8.1 meV apart. The edge is a valley away from the k-points at which time reversal makes them meet, so it has no linear coefficient.", "The remaining notes are on the crystal's structure and ground state.", "At its size, the gap in r²SCAN+rVV10 is typically 20 to 40% too narrow, by our tests, and can be under half the real one."]}, "run_times": {"this_property": ["r²SCAN single point, 2 runs (6 atoms): 5 s (98 k-points) and 7 s (432 k-points) on 4 vCPUs (AMD EPYC).", "r²SCAN single point with band energies, 3 runs (6 atoms, 300 k-points): from 8 s (bands at 20 k-points) to 13 s (bands at 124 k-points) on 4 vCPUs (AMD EPYC), summing to 29 s.", "r²SCAN+SOC single point with band energies (6 atoms, 243 k-points, with a search for the band edges over many further k-points): 11 s on 16 vCPUs (AMD EPYC).", "Together these used 5.7 vCPU-minutes."]}}